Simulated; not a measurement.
{"formula": "RbDyZnTe3", "space_group": "Cmcm", "property": "quasiparticle band gap", "method": {"name": "G₀W₀ from r²SCAN, without phonons or spin–orbit coupling, but for the values that name the coupling", "program": "our DFT code", "known_error": "In our tests on six semiconductors with 4f electrons in the core, G₀W₀ from r²SCAN missed the measured optical gap by up to 0.5 eV, either way."}, "notes": ["The 4f electrons of Dy are held in the core, so this is the gap between the other bands, and any 4f level inside it is missed. There is no harder PAW file with that core, so every run has the usual one for Dy.", "Spin–orbit coupling on Te can narrow the gap by tenths of an eV or more where its p or d states form a band edge, above all a degenerate one.", "Excitons absorb light below this gap: by some tens of meV in a covalent semiconductor, by up to several tenths of an eV in an oxide, and by 1 to 4 eV where molecular ions or separate groups, such as NO₂⁻ or VO₄³⁻, hold them.", "Our DFT code gives the quasiparticle levels, and our own scripts extrapolate them in plane waves and k-points and interpolate them onto a denser mesh of k-points.", "Coordinates of k are in the reciprocal axes of the conventional cell.", "The remaining notes are on the crystal's structure and ground state.", "Dy is calculated as trivalent, with its 4f electrons held in the core, so their moment and levels are left out. Its PAW file is pslibrary's, regenerated with an added f projector that was set by agreement with VASP.", "The ground state's values with spin–orbit coupling are our DFT code's without it, plus the changes that VASP finds in r²SCAN, since our DFT code can't add it with our PAW files that hold 4f electrons in the core."], "caution": "Some of these results are doubtful; see the notes after them.", "structure": {"cell": {"a": 4.369, "b": 15.958, "c": 11.58}, "sites": [["Rb", "4c", 0, 0.2525, 0.25], ["Dy", "4a", 0, 0, 0], ["Zn", "4c", 0, 0.5389, 0.25], ["Te", "4c", 0, 0.9357, 0.25], ["Te", "8f", 0, 0.3716, 0.5591]], "relaxed_in": "r²SCAN+rVV10", "starting_structure": "a calculated one from the Open Quantum Materials Database"}, "values": {"band_gap_eV": 2.69, "gap_type": "direct, or nearly so", "valence_top_at": "Γ", "conduction_bottom_at": "Γ", "least_direct_gap_eV": 2.69, "numerical_error_eV": 0.06, "quasiparticle_weight_at_valence_top": 0.78, "quasiparticle_weight_at_conduction_bottom": 0.79, "gap_between_the_same_states_in_r²SCAN_eV": 1.72, "gap_between_the_same_states_with_bare_exchange_eV": 7.5, "band_gap_with_spin_orbit_eV": 2.46, "least_direct_gap_with_spin_orbit_eV": 2.46}, "ground_state": {"method": "r²SCAN+rVV10", "program": "our DFT code", "energy_above_hull_meV_per_atom": 0, "band_gap_eV": 1.69, "band_gap_with_spin_orbit_eV": 1.46, "magnetic_order_without_4f_moments": "none"}, "notes_on_the_results": {"notes": ["G₀W₀ starts from r²SCAN without rVV10, whose gap on this structure is 1.72 eV.", "Other k-points, in another valley or along a flat band, lie so near an edge in energy that whether the gap is direct is too close to tell. Taken at face value, the conduction band is 0.02 eV higher at the zone-boundary point k = (0, 1, 0) than at Γ.", "On 20 k-points, with the screening and the empty bands cut off at 100 eV, G₀W₀'s gap is an unconverged 2.53 eV. Extrapolating the mesh, from 10 and 20 points, changes that by +0.02 eV. Extrapolating the basis, by runs with harder PAW files and cutoffs of up to 260 eV on a coarser mesh, and by a remainder that is fitted to higher cutoffs in small cells, changes it by +0.14 eV. The numerical error is about ±0.06 eV, mostly from the basis.", "The gap with spin–orbit coupling is G₀W₀'s, less the 0.23 eV that the coupling takes from the gap in VASP's r²SCAN on this structure. That is only an estimate, and may be too wide, since VASP's band edges weren't searched for. The least direct gap with it is estimated in the same way. The coupling can't be added in our DFT code, since our PAW files with 4f electrons in the core are only scalar-relativistic.", "The remaining notes are on the crystal's structure and ground state.", "The ground state's band edges weren't searched for again with spin–orbit coupling, so its gap with that may be too wide."]}, "run_times": {"this_property": ["Our DFT code, G₀W₀@r²SCAN quasiparticle energies with their ground state, 3 runs (12 atoms): from 68 s (4 k-points, 997 bands, 100 eV screening cutoff) to 2.7 min (10 k-points, 997 bands, 100 eV screening cutoff) on 4 vCPUs (Intel Xeon), summing to 6.0 min.", "Our DFT code, G₀W₀@r²SCAN quasiparticle energies with their ground state, 2 runs (12 atoms): 48 s (4 k-points, 2,031 bands, 165 eV screening cutoff) and 55 s (20 k-points, 997 bands, 100 eV screening cutoff) on 16 vCPUs (Intel Xeon).", "Our DFT code, G₀W₀@r²SCAN quasiparticle energies with their ground state (12 atoms, 4 k-points, 3,931 bands, 260 eV screening cutoff): 2.9 min on 60 vCPUs (Intel Xeon).", "Our DFT code, r²SCAN+rVV10 single point with band energies (12 atoms, 24 k-points, bands at 8 k-points): 21 s on 4 vCPUs (Intel Xeon).", "Together these used 3.7 vCPU-hours."]}}